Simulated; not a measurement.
{"formula": "YVOSe2", "space_group": "C2/m", "property": "surface energy and work function", "of": {"face": "(0 0 1)", "terminations": ["Se, with V at 0.46 Å beneath it as cut", "Se, with Y at 0.20 Å beneath it as cut"]}, "method": {"name": "r²SCAN on a slab", "program": "dft", "known_error": "In our r²SCAN tests on four faces of Fe and Ni, work functions were 0.25 to 1.0 eV too low, and Fe's mean surface energy matched measurement; other magnets' are untested."}, "notes": ["The slab was started in the crystal's magnetic order, and no other was tried at the face.", "The surface stress is rough: in our test on one face of a metal, it went from 0.8 to 1.9 N/m with the mesh and the thickness.", "The moments are sizes, for each element's outermost atoms, however deep those lie. Each is within a sphere whose radius is about 0.4 of its atom's shortest bond, so a change in that bond at the face changes the value by that alone.", "The cut breaks 9.4 Y–Se (2.99 Å) and 4.7 V–Se (2.62 Å) bonds per nm², for the two new faces together.", "The slab's two sides differ, so its energy and stress are their means, and any pair of numbers is in the order of the terminations.", "The slab is bare and stoichiometric. A learned potential (PET-OMat) chose its cut and starting positions, from which r²SCAN relaxed it, with its middle held. A reconstruction may have been missed, and no other thickness was tried.", "The remaining notes are on the crystal's structure and ground state.", "r²SCAN can give a metal moments that are too large, or that the real one lacks, and can choose the wrong order."], "caution": "The crystal's structure or ground state is in some doubt; see the notes after the results.", "values": {"mean_surface_energy_J_per_m2": 0.71, "work_function_eV": [5.62, 3.63], "mean_tensile_surface_stress_averaged_over_directions_N_per_m": 1.0, "outer_atoms_move_out_from_slab_middle_A": [{"Se": 0.42}, {"Se": 0.17}], "moment_within_spheres_of_topmost_atoms_μB": [{"V": 1.61}, {"V": 1.82}], "their_moment_within_spheres_in_the_crystal_μB": [{"V": 1.84}, {"V": 1.54}]}, "structure": {"cell": {"a": 11.596, "b": 3.681, "c": 8.471, "beta": 93.58}, "sites": [["Y", "4i", 0.2261, 0, 0.3177], ["V", "2a", 0, 0, 0], ["V", "2d", 0, 0.5, 0.5], ["O", "4i", 0.3347, 0, 0.5562], ["Se", "4i", 0.058, 0, 0.7059], ["Se", "4i", 0.3535, 0, 0.9452]], "relaxed_in": "r²SCAN", "starting_structure": "a guess, made by putting other elements into another crystal's structure, and relaxing or resizing it with learned potentials", "slab": {"atoms": 20, "thickness_A": 16.9, "surface_cell": {"a": 3.68, "b": 6.08, "gamma": 107.6}}}, "ground_state": {"method": "r²SCAN", "program": "dft", "energy_above_hull_meV_per_atom": 62, "magnetic_order": "ferromagnetic", "kind_of_order_is_decided_in_this_method": false}, "notes_on_the_results": {"notes": ["Another cut of this face gives 0.67 J/m².", "The remaining notes are on the crystal's structure and ground state.", "The magnetic order is undecided, since the lowest states are too close to rank with confidence.", "The ground state's bands, in r²SCAN, touch or overlap only slightly, and that functional can close a real gap."]}, "run_times": {"this_property": ["The learned potential PET-OMat, first guess at the structure, which DFT may not use (10 atoms): 8 s on 4 vCPUs (Intel Xeon).", "The learned potential PET-OMat, screening and relaxations of candidate slabs, 3 runs (at most 96 atoms): from 44 s (1 face) to 6.1 min (16 faces) on 16 vCPUs (AMD EPYC), summing to 7.6 min.", "r²SCAN relaxation in a fixed cell, 4 runs (spin-polarised, cell with vacuum): from 4.3 min (40 atoms, 40 k-points, 7 steps) to 7.4 min (40 atoms, 30 k-points, 6 steps) on 16 vCPUs (AMD EPYC), summing to 25 min.", "r²SCAN single point, 8 runs (spin-polarised): from 1.8 min (20 atoms, 600 k-points) to 10 min (60 atoms, 48 k-points, cell with vacuum) on 16 vCPUs, summing to 43 min.", "Together these used 20 vCPU-hours.", "These runs were for 4 cuts of its faces together."]}}